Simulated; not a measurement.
{"formula": "IrH2Cl6", "space_group": "C2/c", "property": "altermagnetism and spin splitting", "method": {"name": "r²SCAN+rVV10", "program": "dft", "known_error": "Its classing of a given order agreed with a second analysis for all 137 antiferromagnets in our tests, so it is as sure as the calculated order and structure."}, "notes": ["The values leave out spin–orbit coupling.", "The remaining notes are on the crystal's structure and ground state.", "Without a U, the gap in r²SCAN+rVV10 of a compound with moments on an open d shell can be several times too narrow.", "The magnetic orders were compared without spin–orbit coupling, which is strong on Ir, and can change which is lowest.", "r²SCAN+rVV10 can choose the wrong magnetic order, or give one to a crystal that really has none."], "values": {"is_altermagnet": false, "largest_spin_moment_within_a_sphere_μB": 0.45}, "structure": {"cell": {"a": 12.136, "b": 10.62, "c": 6.023, "beta": 97.65}, "sites": [["Ir", "4e", 0, 0.0853, 0.25], ["H", "8f", 0.1225, 0.4763, 0.789], ["Cl", "8f", 0.105, 0.078, 0.6085], ["Cl", "8f", 0.1153, 0.2299, 0.1303], ["Cl", "8f", 0.1307, 0.4101, 0.6103]], "relaxed_in": "r²SCAN+rVV10", "starting_structure": "a calculated one from the Alexandria database"}, "ground_state": {"method": "r²SCAN+rVV10", "program": "dft", "energy_above_hull_meV_per_atom": 21, "magnetic_order": "antiferromagnetic"}, "notes_on_the_results": {"notes": ["In the calculated order, spins are opposed in all of the Ir–Ir pairs at 3.51 Å. The real crystal's pattern can be another.", "It isn't an altermagnet, since an inversion takes one spin's atoms to the other's, which makes the two spins' bands the same at every k-point. None of the orders that were searched is one."]}}